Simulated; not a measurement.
{"material": "amorphous SiO₂/largely crystalline HfO₂ with an oxide layer of 75% Sr and 25% La", "family": "dipole layers between amorphous silica and largely crystalline hafnia", "design": {"dopant": "La", "codopant": "Sr", "share": 75}, "added_cations_1e14_per_cm2": {"La": 1.81, "Sr": 5.44}, "method": "Learned potentials made this structure. NEP89 quenched the two films, and PET-MAD relaxed them, and then, with every mass set to 25 u, melted the middle of the stack at 5000 K, held it at 3200 K for 4.5 ps, cooled it to 1400 K in 9 ps and then to 100 K, and relaxed it. r²SCAN at 500 eV (PAW, Γ point, dipole correction) then relaxed it for up to 12 steps, towards 0.12 eV/Å. Atoms tagged 0 stayed where the potentials put them, and those tagged 2 moved as one body. The undoped stacks' and crystalline oxides' values were calculated beforehand in the DFT code, with the same PAW files. A threshold shift is the vacuum step of a blank, which is the same stack with a layer of HfO₂, less this stack's.", "check_against_measurements": "This method missed its check: for six elements, differences between mean shifts were 0.32 V off, where 0.25 was allowed and predicting no change gives 0.44. That supports a large change's direction, and not its size. The other quantities are unchecked. Measured with Sr alone, in other stacks: the most negative of five caps of unknown dose (Kirsch et al., Applied Physics Letters, 2008), whose shifts were 0.25 to 0.6 V in size (Sivasubramani et al., VLSI Symposium 2007).", "limits": "There is no silicon channel, gate metal or fixed charge, and the layer was put at the interface by hand. The potentials have no explicit long-range electrostatics. PET-MAD's energies favour large dipoles more than r²SCAN's do, so it probably exaggerates differences between layers. The slab's free faces can set its gap. The melt's height is fixed by an assumed volume for each oxide, which the added thickness mostly repeats.", "note": "This is one small glass. Its step scatters from glass to glass by 0.6 to 1.2 V, depending on the layer, so only the mean of many is a prediction. A state's shares are as the DFT code divides it among the atoms, and another division would give other shares.", "zero_of_the_shifts": "The blank only adds HfO₂ to HfO₂, which should shift nothing, yet its vacuum step lies 0.26 ± 0.05 V from that of the stack with no layer, for an unknown cause. So the zero of these shifts is unsure by about that much, and those from the blank were mostly more negative than the measured ones.", "threshold_shift_of_all_cells_V": {"mean": -1.017, "standard_error": 0.077, "cells": 128, "mean_from_the_stack_with_no_layer": -0.752}, "r2SCAN": {"vacuum_step_hafnia_less_silica_eV": -1.423, "slab_gap_eV": 3.983, "highest_filled_state_shares": {"O": 0.95, "Si": 0.03, "Hf": 0.0, "La": 0.0, "Sr": 0.02}, "lowest_empty_state_shares": {"O": 0.39, "Si": 0.0, "Hf": 0.61, "La": 0.0, "Sr": 0.0}, "threshold_shift_V": 0.507, "largest_force_left_eV_per_angstrom": 0.067, "dopants": {"La": {"effective_coordination_number": 4.8, "oxygen_bond_angstrom": 2.372, "share_of_its_oxygens_on_Si": 0.64, "share_of_its_oxygens_on_Hf": 0.36}, "Sr": {"effective_coordination_number": 5.64, "oxygen_bond_angstrom": 2.535, "share_of_its_oxygens_on_Si": 0.64, "share_of_its_oxygens_on_Hf": 0.44}}, "Si_O_Si_bridges": 40, "oxygens_on_one_Si": 16, "O_O_bonds": 0}, "structure_from_the_learned_potentials": {"cell_angstrom": [10.5, 10.5, 30.0], "elements": "O O O O O O O O O O Si O O Si O Si O Si Si Si O O Si O Si Si O O O O O O O O O Si Si Si Si O O O O Si Si Si Si O O O O O O Si O Si Si Si O Si Si O O O Si O O O O O O O O O Hf O O Hf O O O O Hf Hf O Hf Hf O O O O O O O Hf Hf Hf O O O Hf O O O O Hf O O O O O Hf Hf O O O O Hf O O O Hf Hf O O Hf Hf O O O Hf O Hf O O Hf Hf O Hf O Hf O O O La O O O Sr O Sr Sr O O O O Sr La Sr O Sr", "tags": "11111101011001100110110011000111111010000000110010101101010001010100000021221212222211112112111112211221111222121222221121212211222221111121221111111111111111111", "positions_angstrom": [[0.266, 5.269, 16.24], [1.117, 7.927, 12.619], [8.067, 10.23, 18.808], [0.465, 0.792, 10.807], [10.126, 5.805, 11.313], [5.987, 5.792, 16.981], [4.453, 9.65, 7.085], [9.701, 8.768, 17.213], [8.537, 1.467, 6.636], [8.826, 7.733, 12.242], [9.643, 5.092, 15.077], [7.376, 3.233, 5.324], [0.946, 4.693, 7.325], [2.363, 3.474, 13.042], [5.605, 0.206, 10.94], [6.876, 3.673, 9.247], [5.668, 2.308, 6.848], [5.244, 10.04, 12.383], [0.65, 2.446, 10.547], [7.638, 4.477, 6.364], [7.622, 4.663, 10.345], [6.959, 2.121, 9.751], [7.037, 1.801, 6.109], [3.736, 7.984, 9.144], [2.47, 8.803, 13.36], [10.031, 10.222, 9.917], [4.227, 7.091, 6.737], [0.634, 2.072, 6.917], [2.06, 8.692, 7.219], [8.69, 9.756, 10.732], [1.729, 3.004, 14.452], [4.669, 6.497, 11.153], [7.241, 9.598, 16.328], [9.792, 3.361, 10.348], [9.405, 3.523, 14.938], [10.15, 5.696, 7.349], [7.705, 8.623, 11.435], [1.544, 3.213, 7.655], [5.978, 0.838, 9.496], [6.539, 0.26, 5.732], [0.088, 8.867, 9.051], [5.784, 6.479, 8.714], [7.687, 3.846, 7.862], [4.573, 2.698, 7.974], [10.271, 6.946, 12.498], [5.146, 7.348, 9.913], [0.469, 8.68, 7.469], [9.09, 5.178, 6.224], [6.609, 8.11, 10.327], [5.279, 3.87, 8.889], [3.194, 7.888, 14.494], [10.352, 9.984, 6.693], [1.396, 3.01, 11.833], [8.171, 9.091, 17.5], [9.738, 0.863, 8.824], [6.708, 5.395, 15.546], [5.798, 6.813, 7.107], [9.303, 4.911, 10.237], [4.536, 1.378, 8.93], [9.944, 0.983, 7.223], [3.575, 8.362, 7.555], [6.627, 9.064, 12.606], [6.461, 5.6, 6.278], [3.856, 2.825, 12.861], [6.073, 9.755, 6.948], [2.723, 5.065, 13.078], [9.519, 5.755, 8.842], [6.605, 8.215, 6.796], [3.15, 3.108, 7.314], [6.627, 10.364, 8.364], [1.504, 2.949, 9.242], [10.481, 7.232, 6.952], [4.64, 1.299, 22.859], [3.571, 3.755, 16.391], [1.138, 8.02, 24.249], [1.135, 9.274, 22.666], [9.827, 10.446, 20.984], [6.387, 5.435, 23.148], [4.522, 2.492, 18.908], [1.14, 6.548, 22.861], [6.386, 4.06, 24.619], [8.134, 9.276, 22.666], [9.887, 5.437, 23.149], [4.64, 2.768, 24.25], [2.675, 7.879, 20.484], [1.264, 3.935, 20.516], [9.907, 0.962, 18.977], [1.473, 5.011, 18.878], [8.137, 6.551, 22.859], [7.862, 5.066, 18.918], [2.868, 2.617, 20.744], [1.141, 4.022, 22.669], [6.453, 7.847, 20.738], [6.462, 10.384, 20.971], [2.963, 6.465, 19.072], [1.033, 9.058, 20.627], [2.873, 1.133, 19.207], [2.889, 1.62, 24.676], [2.887, 4.061, 24.627], [1.154, 10.212, 19.012], [8.02, 3.938, 20.528], [9.883, 1.622, 24.676], [2.89, 6.872, 24.677], [6.312, 5.218, 20.986], [8.454, 2.205, 19.614], [6.331, 6.417, 19.178], [8.271, 5.833, 15.635], [6.387, 9.312, 24.624], [8.138, 1.304, 22.85], [4.638, 6.55, 22.857], [2.892, 10.372, 21.0], [9.885, 0.186, 23.15], [4.539, 3.778, 20.595], [6.386, 6.869, 24.676], [9.888, 6.872, 24.675], [4.644, 9.275, 22.664], [4.635, 4.023, 22.668], [2.887, 0.186, 23.149], [7.676, 7.83, 18.473], [9.892, 4.725, 20.942], [1.137, 1.298, 22.866], [4.635, 9.03, 20.502], [4.639, 8.02, 24.248], [9.886, 7.919, 20.346], [2.888, 9.313, 24.618], [8.138, 2.77, 24.245], [6.35, 1.274, 19.284], [6.275, 2.688, 20.719], [8.138, 4.028, 22.663], [6.392, 1.619, 24.673], [8.137, 8.02, 24.25], [9.886, 4.063, 24.62], [6.39, 0.183, 23.148], [2.93, 5.196, 21.019], [2.099, 7.295, 17.569], [5.234, 3.739, 17.293], [8.125, 8.97, 20.561], [4.686, 7.651, 18.949], [1.138, 2.771, 24.253], [4.668, 10.476, 19.104], [2.888, 5.433, 23.153], [9.883, 9.313, 24.621], [5.972, 6.137, 14.32], [4.636, 5.042, 18.944], [0.998, 2.978, 16.62], [1.934, 10.103, 14.137], [0.852, 2.351, 19.259], [3.786, 9.241, 12.333], [7.892, 1.697, 15.552], [9.888, 1.286, 17.052], [5.662, 8.461, 14.93], [3.554, 1.396, 14.864], [6.488, 2.064, 17.456], [5.352, 0.299, 13.788], [6.384, 3.801, 15.472], [10.198, 6.07, 13.869], [1.385, 9.444, 16.523], [4.971, 4.87, 12.569], [2.484, 5.848, 15.391], [2.542, 1.133, 17.229], [9.93, 6.447, 18.205]]}, "structure_after_r2SCAN": {"cell_angstrom": [10.5, 10.5, 30.0], "elements": "O O O O O O O O O O Si O O Si O Si O Si Si Si O O Si O Si Si O O O O O O O O O Si Si Si Si O O O O Si Si Si Si O O O O O O Si O Si Si Si O Si Si O O O Si O O O O O O O O O Hf O O Hf O O O O Hf Hf O Hf Hf O O O O O O O Hf Hf Hf O O O Hf O O O O Hf O O O O O Hf Hf O O O O Hf O O O Hf Hf O O Hf Hf O O O Hf O Hf O O Hf Hf O Hf O Hf O O O La O O O Sr O Sr Sr O O O O Sr La Sr O Sr", "tags": "11111101011001100110110011000111111010000000110010101101010001010100000021221212222211112112111112211221111222121222221121212211222221111121221111111111111111111", "positions_angstrom": [[-0.072, 5.011, 16.099], [1.022, 7.833, 12.532], [7.671, 9.993, 18.594], [0.438, 0.764, 10.798], [10.074, 5.702, 11.309], [5.633, 5.635, 16.776], [4.453, 9.65, 7.085], [9.334, 8.551, 17.026], [8.537, 1.467, 6.636], [8.748, 7.682, 12.141], [9.337, 4.947, 14.896], [7.376, 3.233, 5.324], [0.946, 4.693, 7.325], [2.189, 3.38, 12.95], [5.567, 0.215, 10.931], [6.876, 3.673, 9.247], [5.668, 2.308, 6.848], [5.228, 10.065, 12.382], [0.55, 2.415, 10.466], [7.638, 4.477, 6.364], [7.585, 4.675, 10.338], [6.954, 2.123, 9.764], [7.037, 1.801, 6.109], [3.736, 7.984, 9.144], [2.34, 8.723, 13.29], [10.008, 10.202, 9.909], [4.227, 7.091, 6.737], [0.634, 2.072, 6.917], [2.06, 8.692, 7.219], [8.646, 9.756, 10.696], [1.52, 2.903, 14.335], [4.644, 6.458, 11.135], [6.877, 9.376, 16.132], [9.69, 3.305, 10.181], [9.038, 3.418, 14.582], [10.15, 5.696, 7.349], [7.648, 8.633, 11.397], [1.544, 3.213, 7.655], [5.978, 0.838, 9.496], [6.539, 0.26, 5.732], [0.088, 8.867, 9.051], [5.784, 6.479, 8.714], [7.687, 3.846, 7.862], [4.573, 2.698, 7.974], [10.161, 6.879, 12.441], [5.113, 7.327, 9.909], [0.469, 8.68, 7.469], [9.09, 5.178, 6.224], [6.528, 8.148, 10.316], [5.279, 3.87, 8.889], [2.939, 7.792, 14.471], [10.352, 9.984, 6.693], [1.146, 3.059, 11.78], [7.798, 8.858, 17.3], [9.738, 0.863, 8.824], [6.415, 5.231, 15.382], [5.798, 6.813, 7.107], [9.259, 4.871, 10.195], [4.536, 1.378, 8.93], [9.944, 0.983, 7.223], [3.575, 8.362, 7.555], [6.617, 9.104, 12.596], [6.461, 5.6, 6.278], [3.63, 2.653, 12.72], [6.073, 9.755, 6.948], [2.635, 4.948, 12.995], [9.519, 5.755, 8.842], [6.605, 8.215, 6.796], [3.15, 3.108, 7.314], [6.627, 10.364, 8.364], [1.504, 2.949, 9.242], [10.481, 7.232, 6.952], [4.22, 1.011, 22.635], [3.253, 3.6, 16.24], [0.718, 7.732, 24.024], [0.715, 8.986, 22.441], [9.419, 10.193, 20.757], [5.966, 5.148, 22.924], [4.146, 2.265, 18.693], [0.72, 6.261, 22.636], [5.966, 3.773, 24.394], [7.714, 8.988, 22.441], [9.467, 5.15, 22.924], [4.219, 2.481, 24.026], [2.253, 7.628, 20.282], [0.848, 3.692, 20.285], [9.5, 0.716, 18.73], [1.089, 4.758, 18.654], [7.717, 6.264, 22.634], [7.435, 4.795, 18.685], [2.46, 2.375, 20.511], [0.721, 3.735, 22.444], [6.062, 7.592, 20.538], [6.041, 10.127, 20.735], [2.563, 6.232, 18.874], [0.624, 8.818, 20.392], [2.48, 0.903, 19.004], [2.469, 1.333, 24.452], [2.467, 3.774, 24.402], [0.768, 9.993, 18.786], [7.61, 3.675, 20.301], [9.463, 1.335, 24.451], [2.469, 6.585, 24.452], [5.907, 4.958, 20.773], [8.041, 1.956, 19.377], [5.941, 6.189, 18.981], [7.978, 5.673, 15.515], [5.967, 9.025, 24.4], [7.718, 1.016, 22.626], [4.218, 6.263, 22.633], [2.486, 10.121, 20.778], [9.465, -0.102, 22.925], [4.141, 3.536, 20.368], [5.966, 6.582, 24.451], [9.467, 6.584, 24.45], [4.224, 8.988, 22.439], [4.215, 3.736, 22.443], [2.467, -0.101, 22.924], [7.292, 7.597, 18.268], [9.476, 4.478, 20.719], [0.716, 1.011, 22.641], [4.238, 8.794, 20.28], [4.219, 7.732, 24.024], [9.485, 7.68, 20.118], [2.468, 9.026, 24.393], [7.717, 2.482, 24.02], [5.949, 1.036, 19.04], [5.871, 2.432, 20.498], [7.718, 3.74, 22.438], [5.972, 1.332, 24.449], [7.717, 7.733, 24.025], [9.466, 3.776, 24.396], [5.97, -0.104, 22.924], [2.522, 4.942, 20.798], [1.685, 7.097, 17.404], [4.908, 3.556, 17.106], [7.723, 8.725, 20.341], [4.286, 7.415, 18.759], [0.717, 2.484, 24.028], [4.257, 10.232, 18.871], [2.468, 5.146, 22.929], [9.462, 9.026, 24.396], [5.761, 5.974, 14.114], [4.257, 4.827, 18.734], [0.624, 2.758, 16.436], [1.75, 10.03, 13.99], [0.419, 2.119, 19.045], [3.799, 9.184, 12.42], [7.477, 1.478, 15.24], [9.493, 1.073, 16.817], [5.358, 8.258, 14.727], [3.35, 1.276, 14.766], [6.084, 1.814, 17.204], [5.338, 0.387, 13.749], [6.07, 3.645, 15.285], [10.008, 6.052, 13.84], [1.024, 9.255, 16.318], [4.853, 4.654, 12.382], [2.138, 5.703, 15.241], [2.168, 0.948, 17.029], [9.534, 6.216, 18.0]]}, "run_times": ["melt and quench of 2 cells with the learned potential PET-MAD, 64 runs (161 atoms): 2,054 to 5,359 s each on 4 vCPUs (AMD EPYC, Intel Xeon).", "r²SCAN relaxation, 128 runs (161 atoms): 134 to 1,491 s each on 16 vCPUs (AMD EPYC, Intel Xeon).", "HSE06 single point, 4 runs (161 atoms): 350 to 534 s each on 16 vCPUs (AMD EPYC)."]}